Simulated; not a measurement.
{"formula": "AgSCN", "space_group": "C2/c", "property": "dielectric response", "method": {"name": "r²SCAN perturbation theory, at 0 K", "program": "dft", "known_error": "In our tests against measurements, in r²SCAN, electronic permittivities under 5, in transition metals' compounds, were typically 10% off (4 crystals), and static ones under 20 were 4% off (85, mostly measured at room temperature)."}, "notes": ["The indices and the reflectance, at normal incidence, hold well below the gap and above the vibrations, and the polarisability is by Clausius and Mossotti's relation. A single permittivity is a mean over directions, and the single index and the reflectance follow from the mean electronic permittivity. The principal indices are listed lowest first, and the birefringence is their spread.", "Tensors have x along a and y in the plane of a and b, and a Born tensor is that of the atom at its site's listed position, with a row for each direction of the field.", "The listed frequencies are harmonic, at Γ and transverse, with each degenerate set given once. Stability away from Γ wasn't calculated.", "The remaining notes are on the crystal's structure and ground state.", "r²SCAN puts Cu's and Ag's filled d levels too high, so such a compound's gap is typically 0.6 to 1.1 eV too narrow, and can close."], "structure": {"cell": {"a": 8.751, "b": 8.066, "c": 8.129, "beta": 94.13}, "sites": [["Ag", "8f", 0.0955, 0.1426, 0.0996], ["C", "8f", 0.1426, 0.3936, 0.6103], ["N", "8f", 0.0574, 0.2978, 0.5478], ["S", "8f", 0.239, 0.0314, 0.8024]], "relaxed_in": "r²SCAN", "starting_structure": "a measured one from the Crystallography Open Database"}, "values": {"static_permittivity": 10.8, "electronic_permittivity": 4.41, "ionic_permittivity": 6.44, "refractive_index": 2.1, "principal_refractive_indices": [1.889, 2.118, 2.274], "birefringence": 0.385, "reflectance_below_the_gap": 0.126, "electronic_polarisability_Å3_per_formula_unit": 9.08, "static_permittivity_tensor": [[11.1, 0, -1.7], [0, 11.2, 0], [-1.7, 0, 10.2]], "electronic_permittivity_tensor": [[4.55, 0, 0.78], [0, 4.49, 0], [0.78, 0, 4.19]], "born_charges_e": [{"site": "Ag", "mean": 1.13, "tensor": [[1.13, 0, 0.03], [-0.03, 1.17, 0.14], [0, 0.07, 1.08]]}, {"site": "C", "mean": 0.81, "tensor": [[1.11, 1.33, 0.83], [1.02, 0.97, 0.74], [0.64, 0.8, 0.34]]}, {"site": "N", "mean": -1.13, "tensor": [[-1.29, -0.73, -0.49], [-0.62, -1.35, -0.39], [-0.4, -0.38, -0.77]]}, {"site": "S", "mean": -0.8, "tensor": [[-0.96, 0.5, -0.37], [0.39, -0.8, 0.11], [-0.24, 0.19, -0.66]]}], "infrared_active_frequencies_cm-1": [32, 43, 52, 59, 102, 114, 129, 132, 141, 207, 207, 249, 251, 432, 437, 454, 455, 789, 797, 2177, 2182], "permittivity_that_each_adds": [1.0, 1.52, 2.86, 0.42, 0.0, 0.13, 0.05, 0.27, 0.0, 0.03, 0.01, 0.01, 0.07, 0.0, 0.0, 0.0, 0.0, 0.01, 0.0, 0.03, 0.02], "other_optical_frequencies_cm-1": [24, 43, 45, 51, 55, 71, 81, 98, 124, 129, 153, 165, 187, 209, 251, 262, 435, 445, 462, 464, 796, 800, 2178, 2183], "highest_polar_longitudinal_frequency_cm-1": 2196}, "measured": ["Measured: highest zone-centre phonon 2150 cm⁻¹ (powder, Raman)."], "ground_state": {"method": "r²SCAN", "program": "dft", "energy_above_hull_meV_per_atom": 268, "magnetic_order": "none"}, "notes_on_the_results": {"notes": ["Of the 6.44 that the ions add to the mean permittivity, 2.86 comes from the vibration at 52 cm⁻¹ (kinetic energy 35% Ag, 33% S, 19% N and 14% C), 1.52 from that at 43 cm⁻¹ (79% Ag) and 1.00 from that at 32 cm⁻¹ (91% Ag). The polar vibrations' mean frequency, weighted by what each adds and taken over inverse squares, is 46 cm⁻¹.", "The lowest optical vibration's kinetic energy is 99% Ag, and the highest one's 59% C and 41% N.", "The structure's symmetry forbids piezoelectricity."]}, "run_times": {"this_property": ["r²SCAN DFPT Γ-point phonons, permittivity and Born charges with their ground state (16 atoms, 60 k-points, 160-point k-mesh for the field's response in a reduced basis): 6.0 min on 16 vCPUs (AMD EPYC)."]}}